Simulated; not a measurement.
{"formula": "BaNdGaO4", "space_group": "P2_12_12_1", "property": "point defect", "of": {"defect": "Zr on Nd's site"}, "method": {"name": "HSE06 supercell at one k-point, with the atoms held where r²SCAN left them after a search in PBEsol, and corrected for its size", "program": "VASP 6.6.1, with our DFT code for the band gap and the permittivities, and pydefect 0.10.1 for the correction"}, "notes": ["Charges from +1 to −1 were calculated, in a supercell of 112 atoms whose images lie 12.2 Å apart. There, at one mean-value k-point, away from Γ, VASP relaxed eleven defect structures with PBEsol, and then, with r²SCAN, the best at each charge that the defect held. A relaxation stops, often at its first step in the second functional, once it is predicted to gain under 4 meV more in the first or 8 meV in the second, and that gain is counted. One that runs out of steps may have up to 50 meV left. The size correction (after Kumagai and Oba) uses a static permittivity of 17.2 to 19.2 by axis.", "VASP then ran HSE06 on four of the defect's structures and on the perfect cell, with the atoms held. Those are the states that were stable in r²SCAN or might become so, with any other spin that lay lowest in PBEsol but that neither of the two could hold, and the hybrid hasn't tested any other charge. The valence-band top is the perfect cell's highest level, moved by r²SCAN's step from its k-point to the true top, and the gap of 5.5 eV is HSE06's by our DFT code. The 4f electrons of Nd are held in the core, so any band edge, level or trapping that they would bring is left out.", "Where Zr has a partly filled d or f shell, its levels are less sure, since its structures and spins come from semilocal functionals, and a hybrid too can misplace such a shell.", "Each charge's spin was chosen at a k-point that splits degenerate levels, and in PBEsol unless another came close there, so a higher one may be the true one. Only the nearest neighbours are listed, so longer bonds may be left out.", "The remaining notes are on the crystal's structure and ground state.", "Nd is calculated as trivalent, with its 4f electrons held in the core, so their moment and levels are left out. Its PAW file is pslibrary's, regenerated with an added f projector that was set by agreement with VASP.", "The gap in r²SCAN is usually too narrow, but the 4f levels that are left out, above all Pr's and Tb's, can really lie inside a wide gap, and make the real one narrower still."], "caution": "Some of these results are doubtful; see the notes after them.", "structure": {"cell": {"a": 5.861, "b": 7.113, "c": 9.942}, "sites": [["Ba", "4a", 0.0058, 0.0797, 0.4211], ["Nd", "4a", 0.0136, 0.2476, 0.7996], ["Ga", "4a", 0.0134, 0.5347, 0.4172], ["O", "4a", 0.0009, 0.9017, 0.9227], ["O", "4a", 0.1648, 0.7504, 0.4707], ["O", "4a", 0.2436, 0.4469, 0.3036], ["O", "4a", 0.2445, 0.9859, 0.183]], "relaxed_in": "r²SCAN", "starting_structure": "a measured one from the Crystallography Open Database"}, "values": {"host_band_gap_eV": 5.47, "stable_charges": [1, -1], "transition_levels": [{"charges": "+1/-1", "above_valence_band_eV": 4.11, "below_conduction_band_eV": 1.37}]}, "ground_state": {"method": "r²SCAN", "program": "our DFT code", "energy_above_hull_meV_per_atom": 0, "magnetic_order_without_4f_moments": "none"}, "notes_on_the_results": {"notes": ["As the Fermi level rises through the gap, the defect's charge goes from +1 to −1. (+1/−1) lies 4.11 eV above the valence-band top and 1.37 eV below the conduction-band bottom. It takes more than one electron at once (negative U), and there the charge 0 lies 0.38 eV higher.", "Counting from the valence-band top, the study from r²SCAN's energies, in the same gap, has (+1/−1) at 4.06 eV.", "At a charge of +1, it has 7 O at 2.11 to 2.45 Å, where Nd had 8 O at 2.34 to 2.75 Å (of which 1 O is now 3.00 Å away). At a charge of −1, it has 6 O at 1.99 to 2.32 Å, where Nd had 8 O at 2.34 to 2.75 Å (of which 2 O are now 2.81 to 3.11 Å away), and lies 0.3 Å off the site, and 2 O atoms have moved 0.7 to 0.8 Å off their sites.", "HSE06 often makes so wide a gap too narrow, by a few tenths of an eV or, in the widest, by over 2 eV, so levels may lie further from one edge or both than is given, and one just inside the true gap may be missed."], "on_the_method": {"known_error": "Twenty donors' levels were 0.13 eV from measured ones on average, but the eight deeper than 0.1 eV were 0.3 off and the worst 1.2."}}, "run_times": {"this_property": ["Our DFT code, r²SCAN single point (28 atoms, 24 k-points): 18 s on 4 vCPUs (AMD EPYC).", "Our DFT code, HSE06 single point with band energies (28 atoms, 18 k-points, bands at 2 k-points): 4.8 min on 16 vCPUs (Intel Xeon).", "Our DFT code, r²SCAN single point with band energies (28 atoms, 60 k-points, bands at 4 k-points): 39 s on 4 vCPUs (AMD EPYC).", "Our DFT code, r²SCAN DFPT Γ-point phonons, permittivity and Born charges with their ground state (28 atoms, 24 k-points, 96-point k-mesh for the field's response in a reduced basis): 17 min on 16 vCPUs (AMD EPYC).", "pydefect, finite-size charge corrections, 20 runs: 2 to 3 s each on 4 vCPUs, summing to 53 s.", "Its runs, timed or not, include those on the perfect crystal, and the semilocal search for the defect's structures."]}}